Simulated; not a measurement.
{"property": "capture of carriers at a defect's level", "host": "zinc-blende InP", "formula": "InP", "space_group": "F-43m", "defect": "Cr on a site of In", "symbol": "Cr_In", "level": "(+1/0)", "series": ["Capture at the levels of Cr_In in zinc-blende InP", "Capture at the (+1/0) level of Cr_In in zinc-blende InP, alone and with a neighbouring defect", "Capture at the (+1/0) level of defects on a site of In in zinc-blende InP", "Capture at the (+1/0) level of Cr on a cation's site, in several hosts"], "method": "Every value is calculated by DFT, and not measured, in our plane-wave PAW DFT code. Each is under its method's name: the screened hybrid HSE06; DD-r²SCAN, which is r²SCAN with a share of 1/ε∞ = 0.103 of unscreened exact exchange; the middle-range hybrid HISS; or plain r²SCAN, whose gap is too narrow. The cell has 216 sites, on r²SCAN's lattice, with one mean-value k-point and smooth cutoffs centred on 390 eV (HSE06 and HISS) and 480 eV (DD-r²SCAN and r²SCAN). Each charge's start came from a search of many sites, shapes and spins in r²SCAN and HSE06. HSE06 relaxed those starts. To find two states that a downhill path joins, one charge's structure is then given the other charge and relaxed. Each method relaxed both states at those spins, and followed each along the line through the minima, with closed shells kept unpolarised. Lower electronic states were searched for at both minima's structures, and not at the other points. The points take a looser SCF tolerance than the default, which moved a test's energy by under 0.2 meV. Where the carrier leaves its orbital on the defect, the difference of the two curves is extended as a straight line. Levels have Kumagai and Oba's correction (Phys. Rev. B 89, 195205), and count from that method's own band edges. The ions beyond the cell are added, as a second vibration that a point charge displaces, to the relaxation energies, Huang–Rhys factors, light, barriers and cross-sections. Cross-sections follow Alkauskas, Yan and Van de Walle (Phys. Rev. B 90, 075202), on each method's anharmonic curves. All take HSE06's electron–phonon coupling with the bands within 26 meV of the edge, uncorrected for the cell's charge, and a point charge's Sommerfeld factor at HSE06's harmonic mean mass. That analysis is by our own code. There is no spin–orbit coupling, dispersion term, vibrational entropy or narrowing of the gap by vibrations.", "lab_check": {"result": "This kind missed most of the marks that were set before it was compared with measurements. Only its levels passed. The figures are HSE06's, mostly for Si, Ge and GaN, and no gate oxide or silicon nitride was checked.", "levels": "Passed in HSE06 and DD-r²SCAN, and missed in the other two. 55 of 57 were found, and missed by 0.13 eV on average (10% of the gap), and by up to 0.67. DD-r²SCAN's missed by 0.13, HISS's by 0.18 and r²SCAN's by 0.28. Differences within a host missed by 0.14 eV, which is 90% of their mean size, though those over 0.2 eV had the right sign in 93% of pairs. The only three in oxides (Ga₂O₃ and ZnO) were all about 0.4 eV too shallow (34 to 71% of their depth). HSE06's gaps of GaN and AlN are 8% too narrow, and the other hybrids' 5 to 16% too wide. Oxides' gaps may be further off.", "relaxation_energies": "Missed. 20 were too large by 0.17 eV on average (53% of the measured mean), as an offset and not a factor, and the other hybrids' were larger still. In GaN about 0.07 eV of that comes from how the measured ones are defined. Changes within a host were good to 28%, and those over 0.1 eV had the right sign in 96% of pairs. Ten phonon energies were 37% too low, largely as they leave out the ions beyond the cell.", "light": "Missed. All 16 energies were too low, by 0.45 eV on average (17%; DD-r²SCAN's missed by 12% and HISS's by 11%) and by up to 1.3 in ZnO, though changes over 0.2 eV within a host all had the right sign. Ten widths in GaN were within 11% on average, but their order was unreliable.", "cross_sections": "Missed badly. 30 of 44 got a value. The 16 that release under three times their relaxation energy were off by a median factor of 10, and by up to 10⁵. The other 14 were off by a median factor of about 6,000, and by up to 10¹⁰ or more, nearly all too low, as were all 7 at attractive centres.", "barriers": "Missed. The cross-sections' own had a value for only 11, which missed by 0.02 eV on average, or as much as their size. Of the 16 classical barriers on the curves, 8 were under 0.1 eV, and the rest were 0.12 to 2.3 eV. So a high barrier or a small cross-section here doesn't show that the real capture is slow."}, "known_error": "A random sample, of 69 levels of 25 defects, was repeated in HSE06 in a cell about twice as large, at one k-point. In gaps over 2 eV the levels moved by 0.3% of the gap on average, the relaxation energies by 1.5% of their mean and the barriers by 5% of theirs. In narrower gaps those were 1.3%, 7% and 27%, the last mostly in a few cases. Cross-sections typically moved under twofold, but at worst by over 10⁵ (in Ge). By the later, fuller set of those repeats, about one in nine distances between the minima, and one in seven Huang–Rhys factors, moved by 10% or more. Searching 26 crossings in all coordinates changed their barriers by about 20% of their mean, and lowered 5 by over 0.1 eV. In a small cell, VASP's HSE06 repeated 172 sums of the two relaxation energies to 0.3% of their mean in the wider gaps, and to 0.5% in the narrower. In one more it ended in another electronic state, and was 55% higher. A barrier that rests on an extended curve is rough. Searching 47 defects again, with three times the random moves, found a state that was over 0.1 eV lower at 5 of their 154 stable charges (3%), all in oxides.", "definitions": "Q is the mass-weighted distance along the straight line from the higher charge's minimum (x = 0) to the lower's (x = 1). A charge's relaxation energy is its energy at the other's structure above its own minimum. Its phonon energy is from the cell's curvature along Q about that minimum, and its Huang–Rhys factor counts the phonons in its relaxation. A barrier on the curves is the least classical energy at which the two states meet, with the carrier at its band's edge. Tunnelling or a crossing off the line can make a real activation energy far lower, and a repulsive centre's field adds to it. Marcus's is (released − λ)²/4λ, for the mean relaxation energy λ, where the two are within twofold. A capture is inverted if it releases more than the final charge's relaxation energy. Light's energies are vertical ones, between the level and that band's edge. They're given where they lie in the gap and both charges keep the carrier on the defect, and don't show that it glows. A width is at half height, for a Gaussian. It takes one vibration along the line for all those in the cell, and so is narrower than they would give wherever soft and stiff ones both take part. A cross-section is for direct capture by many phonons alone, into one final structure, and is the coefficient over √(3kT/m), with the density-of-states mass. It leaves out capture through excited or hydrogen-like states, other vibrations, Auger capture and light, so a real one can be far larger. The carrier is taken to be in its band, though many oxides trap holes by themselves. A host's atom between the sites, with an empty site beside it, has sometimes just swung aside by about 1 Å, with its bonds whole. A small v is a vacancy.", "notes_with_values_in_HSE06_unless_they_name_another_method": ["Some of these results are doubtful; see the notes after them."], "band_gap_eV": {"HSE06": 1.35, "DD-r²SCAN": 1.48, "HISS": 1.73, "r²SCAN": 1.03}, "level_above_valence_band_eV": {"HSE06": 0.2, "DD-r²SCAN": 0.33, "HISS": 0.11, "r²SCAN": 0.3}, "distance_between_the_minima_u½Å": {"HSE06": 2.41, "DD-r²SCAN": 2.38, "HISS": 2.32, "r²SCAN": 2.35}, "longest_move_of_an_atom_Å": {"HSE06": 0.15, "DD-r²SCAN": 0.15, "HISS": 0.14, "r²SCAN": 0.15}, "part_of_each_relaxation_energy_from_ions_beyond_the_cell_eV": 0.03, "states": [{"charge": 1, "net_spin_μB": 2, "structure_in_HSE06": "One Cr lies on a 4-fold site of In, with 4 P at 2.37 Å.", "relaxation_energy_eV": {"HSE06": 0.18, "DD-r²SCAN": 0.18, "HISS": 0.17, "r²SCAN": 0.18}, "phonon_energy_meV": {"HSE06": 15, "DD-r²SCAN": 15, "HISS": 15, "r²SCAN": 15}, "Huang_Rhys_factor": {"HSE06": 11.0, "DD-r²SCAN": 11.0, "HISS": 10.0, "r²SCAN": 10.0}}, {"charge": 0, "net_spin_μB": 3, "structure_in_HSE06": "One Cr lies on a 4-fold site of In, with 4 P at 2.41 to 2.44 Å.", "relaxation_energy_eV": {"HSE06": 0.2, "DD-r²SCAN": 0.21, "HISS": 0.19, "r²SCAN": 0.19}, "phonon_energy_meV": {"HSE06": 16, "DD-r²SCAN": 16, "HISS": 16, "r²SCAN": 16}, "Huang_Rhys_factor": {"HSE06": 12.0, "DD-r²SCAN": 12.0, "HISS": 11.0, "r²SCAN": 11.0}}], "electron_capture": {"reaction": "Cr_In(+1) + e⁻ → Cr_In(0)", "centre": "attractive", "energy_released_eV": {"HSE06": 1.14, "DD-r²SCAN": 1.15, "HISS": 1.61, "r²SCAN": 0.73}, "barrier_rests_on_an_extended_curve_in": "HSE06, DD-r²SCAN, HISS and r²SCAN", "barrier_on_the_curves_eV": {"HSE06": 0.97, "DD-r²SCAN": 0.96, "HISS": 2.31, "r²SCAN": 0.35}, "Marcus's_barrier_eV": {"HSE06": 1.18, "DD-r²SCAN": 1.17, "HISS": "over 2.5", "r²SCAN": 0.4}, "emitted_light_eV": {"HSE06": 0.94, "DD-r²SCAN": 0.94, "HISS": 1.42, "r²SCAN": 0.53}, "its_width_at_0_K_eV": {"HSE06": 0.15, "DD-r²SCAN": 0.15, "HISS": 0.15, "r²SCAN": 0.15}, "absorbed_light_that_frees_the_carrier_eV": {"HSE06": 1.32, "DD-r²SCAN": 1.33, "r²SCAN": 0.9}, "doubts_on_the_cross_section": "In HSE06 the capture releases over three times its relaxation energy, where one vibration gives far too little, and other routes usually take over. An attractive centre often captures much faster through its hydrogen-like states.", "direct_multiphonon_cross_section_at_300_K_cm²": {"HSE06": "under 1e-24", "DD-r²SCAN": "under 1e-24", "HISS": "under 1e-24", "r²SCAN": 2.3e-20}, "in_HSE06": {"coupling_eV_per_u½Å": 0.0032, "coupling_taken_at": "Cr_In(+1)", "Sommerfeld_factor_at_300_K": 3.8}}, "hole_capture": {"reaction": "Cr_In(0) + h⁺ → Cr_In(+1)", "centre": "neutral", "energy_released_eV": {"HSE06": 0.2, "DD-r²SCAN": 0.33, "HISS": 0.11, "r²SCAN": 0.3}, "barrier_on_the_curves_eV": {"HSE06": 0.0, "DD-r²SCAN": 0.04, "HISS": 0.01, "r²SCAN": 0.03}, "Marcus's_barrier_eV": {"HSE06": 0.0, "DD-r²SCAN": 0.02, "HISS": 0.01, "r²SCAN": 0.02}, "emitted_light_eV": {"DD-r²SCAN": 0.14, "r²SCAN": 0.13}, "absorbed_light_that_frees_the_carrier_eV": {"HSE06": 0.41, "DD-r²SCAN": 0.54, "HISS": 0.31, "r²SCAN": 0.5}, "direct_multiphonon_cross_section_at_300_K_cm²": {"HSE06": 2.8e-14, "DD-r²SCAN": 1.3e-14, "HISS": 1.4e-14, "r²SCAN": 1.6e-14}, "its_range_among_the_hybrids_in_decades": 0.3, "in_HSE06": {"coupling_eV_per_u½Å": 0.016, "coupling_taken_at": "Cr_In(+1)", "Sommerfeld_factor_at_300_K": 1.0, "coefficient_at_300_K_cm³_per_s": 3.9e-07, "cross_section_cm²": {"150 K": 4.8e-14, "450 K": 1.9e-14}, "its_activation_energy_near_300_K_eV": -0.02}}, "agreement_between_methods": {"the_level_lies": {"in the gap's lower half": "HSE06, DD-r²SCAN, HISS and r²SCAN"}, "the_lower_barrier_on_the_curves_is": {"the hole's": "HSE06, DD-r²SCAN, HISS and r²SCAN"}, "the_electron's_capture_is": {"inverted": "HSE06, DD-r²SCAN, HISS and r²SCAN"}, "the_hole's_capture_is": {"inverted": "HSE06, DD-r²SCAN and r²SCAN", "not inverted": "HISS"}, "range_of_λ_among_the_hybrids_as_percent_of_its_mean": 6}, "atoms_in_HSE06": {"orbital_that_takes_the_carrier": "By Löwdin's projections at x = 0.5 and one k-point, which can make like atoms differ, it has 38% on Cr1 (mostly d) and 24% on P1 (mostly p), and 5% on the half of the atoms that is furthest from the defect.", "bonds_and_near_distances_that_change_most_Å_from_+1_to_0": ["P1–Cr1 2.366 → 2.441", "In4–P1 2.613 → 2.554", "In3–P1 2.613 → 2.556", "In5–P1 2.612 → 2.557", "In2–P3 2.611 → 2.560", "In1–P2 2.611 → 2.562"], "columns": "atom | place at x = 0, in Å from the defect's middle | move to x = 1, in Å | moments at x = 0 and 1, in μB | Bader charges likewise", "nearest_atoms": ["Cr1 | 0.00 0.00 0.00 | -0.04 0.04 -0.05 | 2.89 3.20 | 1.12 1.15", "P1 | -1.37 1.37 -1.37 | -0.09 0.09 -0.08 | -0.13 0.02 | -0.97 -1.10", "P2 | 1.36 1.38 1.36 | 0.03 -0.04 0.03 | -0.14 -0.07 | -0.97 -1.00", "P3 | 1.36 -1.36 -1.38 | 0.04 -0.04 0.05 | -0.14 -0.07 | -0.97 -1.00", "P4 | -1.38 -1.36 1.36 | 0.04 -0.03 0.03 | -0.14 -0.07 | -0.97 -0.99", "In1 | 2.92 -0.01 2.92 | 0.01 0.00 0.01 | 0.00 0.01 | 0.98 0.98", "In2 | 2.92 -2.92 0.01 | 0.02 -0.02 0.00 | 0.00 0.01 | 0.98 0.98", "In3 | -2.93 -0.01 -2.93 | -0.02 0.05 -0.02 | 0.00 0.01 | 0.98 0.98", "In4 | -2.93 2.93 0.01 | -0.03 0.03 -0.05 | 0.00 0.01 | 0.98 0.98", "In5 | 0.02 2.93 -2.93 | -0.05 0.02 -0.02 | 0.00 0.01 | 0.98 0.98"]}, "curves_in_HSE06": {"columns": "x | Q in u½Å | the cell's energy in eV above its own minimum, of Cr_In(+1) | of Cr_In(0). Brackets mark a point that the curve leaves out, as one charge's electrons are changing their state there or before it, and a dash one that wasn't obtained.", "points": ["-4.14 | -9.98 | 2.601 | –", "-3.04 | -7.32 | 1.399 | –", "-1.99 | -4.79 | 0.600 | –", "-0.96 | -2.31 | 0.140 | (0.499)", "0.00 | 0.00 | 0.000 | 0.177", "0.25 | 0.60 | 0.009 | 0.100", "0.50 | 1.20 | 0.038 | 0.045", "0.75 | 1.81 | 0.085 | 0.011", "1.00 | 2.41 | 0.151 | 0.000", "1.88 | 4.54 | 0.535 | 0.142", "2.81 | 6.78 | (0.956) | 0.602", "3.76 | 9.06 | – | 1.398", "4.76 | 11.48 | – | 2.593"]}, "host_crystal": {"primitive_cell_Å": ["2.9534 -2.9534 0.0000", "-2.9534 0.0000 -2.9533", "2.9534 2.9534 0.0000"], "supercell_matrix": [[-3, -6, -3], [-3, 0, 3], [-3, 0, -3]], "nearest_image_Å": 17.7, "means_over_directions_in_r²SCAN": {"optical_permittivity": 9.74, "static_permittivity": 12.7, "mean_longitudinal_optical_phonon_meV": 42}, "masses_of_one_band_and_valley_in_HSE06": {"electron": {"density_of_states": 0.081, "harmonic_mean": 0.081}, "hole": {"density_of_states": 0.68, "harmonic_mean": 0.17}}}, "notes_on_the_results": {"notes_with_values_in_HSE06_unless_they_name_another_method": ["Cr_In(+1) has opposed moments, and may be a broken-symmetry stand-in for its true spin state.", "In this host bonds that should be equal can come out slightly unequal. "]}, "run_times": ["HSE06 relaxation and search for lower electronic states in our DFT code, 3 runs (216 atoms): 55 to 101 s each on one H100.", "HSE06 in our DFT code: both charges' relaxations, the points of both curves, and the searches for lower electronic states (216 atoms): 723 s on one H100.", "HSE06 relaxation of the perfect supercell, and band edges in the primitive cell, in our DFT code (216 atoms): 15 s on one H100.", "HSE06 electron–phonon couplings with the band edges in our DFT code (216 atoms): 430 s on one H100.", "DD-r²SCAN in our DFT code: both charges' relaxations, the points of both curves, and the searches for lower electronic states (216 atoms): 987 s on one H100.", "DD-r²SCAN relaxation of the perfect supercell, and band edges in the primitive cell, in our DFT code (216 atoms): 17 s on one H100.", "HISS in our DFT code: both charges' relaxations, the points of both curves, and the searches for lower electronic states (216 atoms): 892 s on one H100.", "HISS relaxation of the perfect supercell, and band edges in the primitive cell, in our DFT code (216 atoms): 44 s on one H100.", "r²SCAN in our DFT code: both charges' relaxations, the points of both curves, and the searches for lower electronic states (216 atoms): 4,088 s on 32 vCPUs (AMD EPYC).", "r²SCAN relaxation of the perfect supercell, and band edges in the primitive cell, in our DFT code (216 atoms): 219 s on 32 vCPUs (Intel Xeon)."]}